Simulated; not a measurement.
{"formula": "Mn2PdPt", "space_group": "I4/mmm", "property": "Bader charges", "method": {"name": "r²SCAN, with Bader's analysis of the density", "program": "our DFT code", "known_error": "In our tests on over 100 crystals, our DFT code's and VASP's mean charges of an element differed by 0.01 e in the median, and by about 0.3 e at most, in perchlorates, where our DFT code's match a calculation with all the electrons."}, "notes": ["A Bader charge is not an oxidation state: in a salt it's usually smaller, and in an alloy it also counts how the atoms share the space.", "Our own script averages the atoms' charges, and gives any maximum of the density on a bond between two like atoms of a non-metal or metalloid to those atoms.", "Electrons between the atoms, as in an electride, count as an atom's unless the density has a maximum there.", "The values leave out spin–orbit coupling.", "The remaining notes are on the crystal's structure and ground state.", "r²SCAN can give a metal moments that are too large, or that the real one lacks, and can choose the wrong order.", "r²SCAN's large moments on Mn made several metals' volumes over 5% too large in our tests."], "caution": "The crystal's structure or ground state is in some doubt; see the notes after the results.", "values": {"mean_charges_e": {"Mn": 0.88, "Pd": -0.6, "Pt": -1.15}, "mean_basin_volumes_Å3": {"Mn": 10.8, "Pd": 16.9, "Pt": 20.2}}, "structure": {"cell": {"a": 4.026, "c": 7.25}, "sites": [["Mn", "4d", 0, 0.5, 0.25], ["Pd", "2a", 0, 0, 0], ["Pt", "2b", 0, 0, 0.5]], "relaxed_in": "r²SCAN", "starting_structure": "a calculated one from the Materials Project"}, "ground_state": {"method": "r²SCAN", "program": "our DFT code", "energy_above_hull_meV_per_atom": 0, "magnetic_order": "antiferromagnetic"}, "notes_on_the_results": {"notes": ["The remaining notes are on the crystal's structure and ground state.", "The crystal's relaxation began in space group Fm-3m with 4 atoms in the primitive cell, and didn't keep that symmetry.", "Against the structure on which the magnetic orders were first compared, the lowest one's relaxation strains the crystal by up to 15.3%."]}, "run_times": {"this_property": ["Our DFT code, r²SCAN single point with Bader charges (8 atoms, 720 k-points, spin-polarised): 30 s on 4 vCPUs (AMD EPYC)."]}}